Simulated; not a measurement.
{"formula": "Sr6ScAl(BO3)6", "space_group": "R-3", "property": "Seebeck coefficient against doping and temperature", "of": {"carriers": "holes"}, "method": {"name": "Boltzmann equation at a constant relaxation time, on r²SCAN's bands with spin–orbit coupling", "program": "The DFT code and BoltzTraP2 26.3.1", "known_error": "In our only tests with gaps over 1 eV in r²SCAN, on three oxides and TiCoSb, whose gaps reach 2.2 eV, it fell short of all 14 measured coefficients, typically by a third."}, "notes": ["BoltzTraP2 interpolated the bands from 22 k-points that symmetry leaves distinct, and misses further points near the edges by about 3 meV.", "Each mass is that of one parabolic band with as many holes and the same conductivity or Seebeck coefficient.", "The values without an axis are for grains of all orientations side by side.", "While one sign of carrier conducts, the coefficient depends on how the relaxation time changes with energy, and not on its length. The second set of values has scattering in proportion to the density of states, which in doped crystals missed measurements by more, nearly always falling short, and sometimes had the wrong sign.", "Doping only moves the Fermi level in the static crystal's bands, which is crude at 10²¹ per cm³. Phonon drag and polarons are left out, and whether the crystal can be so doped or so heated isn't calculated.", "The remaining notes are on the crystal's structure and ground state.", "The gap in r²SCAN is typically 20 to 30% too narrow, by our tests."], "caution": "Some of these results are doubtful; see the notes after them.", "structure": {"cell": {"a": 12.04, "c": 9.002}, "sites": [["Sr", "18f", 0.0401, 0.4727, 0.305], ["Sc", "3a", 0, 0, 0], ["Al", "3b", 0, 0, 0.5], ["B", "18f", 0.056, 0.1864, 0.2388], ["O", "18f", 0.0108, 0.2643, 0.1914], ["O", "18f", 0.0279, 0.8754, 0.1428], ["O", "18f", 0.0439, 0.1501, 0.3862]], "relaxed_in": "r²SCAN", "starting_structure": "a calculated one from the Materials Cloud three-dimensional crystals database, as copied in the data set Massive Atomic Diversity"}, "values": {"net_doping_per_cm3": [1e+18, 1e+19, 1e+20, 1e+21], "seebeck_coefficient_microvolt_per_K": {"300 K": [792, 594, 395, 196], "600 K": [842, 644, 445, 246], "900 K": [868, 670, 472, 272]}, "seebeck_coefficient_with_scattering_by_density_of_states_microvolt_per_K": {"300 K": [799, 601, 402, 205], "600 K": [850, 651, 453, 254], "900 K": [887, 689, 490, 292]}, "seebeck_coefficient_by_axis_microvolt_per_K": {"a": {"300 K": [802, 604, 406, 208], "600 K": [846, 648, 449, 249], "900 K": [869, 671, 472, 273]}, "c": {"300 K": [776, 578, 379, 178], "600 K": [835, 637, 438, 241], "900 K": [866, 668, 470, 271]}}, "conductivity_over_relaxation_time_1e18_per_ohm_m_s": {"300 K": [0.0013, 0.013, 0.13, 1.2], "600 K": [0.00084, 0.0084, 0.083, 0.79], "900 K": [0.00064, 0.0064, 0.064, 0.61]}, "conductivity_over_relaxation_time_by_axis_1e18_per_ohm_m_s": {"a": {"300 K": [0.0012, 0.012, 0.12, 1.1], "600 K": [0.00081, 0.0081, 0.081, 0.78], "900 K": [0.00063, 0.0063, 0.062, 0.6]}, "c": {"300 K": [0.0015, 0.015, 0.15, 1.3], "600 K": [0.00089, 0.0089, 0.088, 0.83], "900 K": [0.00066, 0.0066, 0.066, 0.63]}}, "fermi_level_below_the_valence_band_top_eV": {"300 K": [-0.2, -0.14, -0.08, -0.02], "600 K": [-0.44, -0.32, -0.2, -0.07], "900 K": [-0.69, -0.51, -0.33, -0.14]}, "conductivity_mass_in_electron_masses": {"300 K": [22, 22, 22, 24], "600 K": [34, 34, 34, 36], "900 K": [44, 44, 44, 46]}, "seebeck_mass_in_electron_masses": {"300 K": [10, 10, 10, 9.3], "600 K": [7.4, 7.4, 7.4, 7.1], "900 K": [6.1, 6.1, 6.1, 5.9]}, "highest_power_factor_over_relaxation_time_1e10_W_per_m_K2_s": {"300 K": 4.5, "600 K": 4.8, "900 K": 4.5}, "doping_at_that_power_factor_per_cm3": {"300 K": 1e+21, "600 K": 1e+21, "900 K": 1e+21}, "seebeck_coefficient_at_that_power_factor_microvolt_per_K": {"300 K": 196, "600 K": 246, "900 K": 272}, "gap_of_these_bands_eV": 5.38}, "ground_state": {"method": "r²SCAN", "program": "dft", "energy_above_hull_meV_per_atom": 0, "magnetic_order": "none"}, "notes_on_the_results": {"notes": ["The holes are so heavy that they may hop rather than move in bands, which the calculation assumes.", "The bands have a gap of 5.38 eV, against a gap of 5.37 eV without spin–orbit coupling.", "Within 0.3 eV of their top, the valence bands have maxima at the zone-boundary point k = (0, 1, 0.5) (one valley), at the zone-boundary point k = (0, 1, 0.5) (one valley, 0.02 eV lower), at a point near k = (0, 0, 0.3) (2 valleys, 0.06 eV lower), at Γ (one valley, 0.08 eV lower) and further off at other points. Here k is in the reciprocal axes of the conventional cell. Valleys with a barrier of under 15 meV between them count as one.", "The highest power factor is sought among the dopings of 10¹⁷ to 10²¹ per cm³ that give the coefficient the carriers' own sign, and leave the Fermi level within 0.5 eV of the gap. At 300, 600 and 900 K it is still rising at one of those limits."]}, "run_times": {"this_property": ["r²SCAN+SOC single point with band energies, 2 runs (32 atoms, 3×3×3 k-mesh): 22 s (bands at 19 k-points) and 39 s (bands at 43 k-points) on 16 vCPUs (AMD EPYC).", "BoltzTraP2, band interpolation and Boltzmann transport (32 atoms, 23 bands, 22 irreducible k-points): 6 s on 4 vCPUs (AMD EPYC).", "BoltzTraP2, band interpolation and search for valleys (32 atoms, 23 bands, 22 irreducible k-points): 3 s on 4 vCPUs (AMD EPYC).", "Together these used 17 vCPU-minutes."]}}